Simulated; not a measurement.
{"formula": "AgAuZn6", "space_group": "R-3", "property": "Bader charges", "method": {"name": "r²SCAN, with Bader's analysis of the density", "program": "our DFT code", "known_error": "In our tests on over 100 crystals, our DFT code's and VASP's mean charges of an element differed by 0.01 e in the median, and by about 0.3 e at most, in perchlorates, where our DFT code's match a calculation with all the electrons."}, "notes": ["A Bader charge is not an oxidation state: in a salt it's usually smaller, and in an alloy it also counts how the atoms share the space.", "Our own script averages the atoms' charges, and gives any maximum of the density on a bond between two like atoms of a non-metal or metalloid to those atoms.", "Electrons between the atoms, as in an electride, count as an atom's unless the density has a maximum there.", "The values leave out spin–orbit coupling."], "caution": "The crystal's structure or ground state is in some doubt; see the notes after the results.", "values": {"mean_charges_e": {"Ag": -0.36, "Au": -0.84, "Zn": 0.2}, "mean_basin_volumes_Å3": {"Ag": 18.4, "Au": 21.6, "Zn": 13.5}}, "structure": {"cell": {"a": 7.371, "c": 7.71}, "sites": [["Ag", "3a", 0, 0, 0], ["Au", "3b", 0, 0, 0.5], ["Zn", "18f", 0.0019, 0.2888, 0.7482]], "relaxed_in": "r²SCAN", "starting_structure": "a calculated one from the Alexandria database"}, "ground_state": {"method": "r²SCAN", "program": "our DFT code", "energy_above_hull_meV_per_atom": 35, "magnetic_order": "none"}, "notes_on_the_results": {"notes": ["The remaining notes are on the crystal's structure and ground state.", "The crystal's relaxation began in space group P-1 with 8 atoms in the primitive cell, and ended within 0.03 Å of the higher symmetry of space group R-3.", "Another structure of this formula, one from Alexandria in space group P-6m2, lies 19 meV per atom below the crystal."]}, "run_times": {"this_property": ["Our DFT code, r²SCAN single point with Bader charges (8 atoms, 770 k-points): 49 s on 16 vCPUs (Intel Xeon)."]}}